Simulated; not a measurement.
{"what": "Modifying a surface, as before an etch: added HCl, on amorphous HfO₂ with 6.7 OH per nm²", "coverage": "1 HCl molecule in the cell, which is 0.8 per nm²", "series": "The coverage changes, through 1, 2, 4, 6 and 8 in the cell.", "method": "Plane-wave PAW DFT in our DFT code, with a smooth cutoff centred on 570 eV, a Γ-centred 2×2 mesh, a dipole correction, and Gaussian smearing of 0.02 eV, extrapolated to zero. Slabs and gases were relaxed in r²SCAN+rVV10. RPBE, rev-vdW-DF2 and HSE06 are single points on the r²SCAN+rVV10 structures and lattice, and of those only rev-vdW-DF2 has dispersion. The cell keeps the untreated lattice, so a modified layer can be strained. Energies have no zero-point, thermal or spin–orbit terms, and none is a barrier. Each slab's energy had a search for lower electronic states, spin-polarised ones included (a lighter one in HSE06). Each gas is the lowest of a few shapes, in each functional's own lowest spin, which needn't be the measured ground state.", "starting_surface": "Hf₂₈H₁₄O₆₃, over 119.5 Å². The slab was cut from a glass that the learned potential PET-MAD-S 1.6 quenched from the melt, and that r²SCAN+rVV10 relaxed to zero stress. Its lower part is held, and carries three split water molecules. That potential placed the water, and annealed the slab, and r²SCAN+rVV10 then chose among several forms. This is one patch of 1.2 nm² of one glass, whose sites differ from each other and from other patches'.", "search": "Basin hopping with short anneals, on the learned potentials PET-MAD-XS and PET-MAD-S (1.6), which have no spin, tried 4,233 structures, with the added atoms on the surface, in its bonds and beneath it. The lowest structures with other added elements were also tried here, first on a learned potential. The surface's own atoms could move, but none was added or lost. A structure didn't count if a molecule had come off (but for a hydride that hydrogen bonds hold), if two like added atoms had bonded, if one lay among the held atoms, or if it stood over 6 Å above the starting top. DFT calculated 16 of them and relaxed 11, with PET-MAD-S choosing the optimiser's steps. The lowest in this cell needn't be the real surface's form, nor one that it can reach.", "known_errors": "This surface's values haven't been checked against measurements. On elemental metals, r²SCAN+rVV10 overbound 14 measured adatoms by a mean 12% of their bonds (0.41 eV), and RPBE erred by 5%. Against nine measured enthalpies of reactions among main-group gases, the bare electronic energies were off by a mean 2% (0.16 eV) in r²SCAN+rVV10, 8% in RPBE, 5% in rev-vdW-DF2 and 2% in HSE06. Against four of tungsten's fluorides, which also lack spin–orbit coupling, r²SCAN+rVV10 overbound by a mean 7% (0.9 eV). Removal energies haven't been checked against measurements, and aren't etch rates. They can jump by several eV between coverages, with how well the hole heals. Of about 1,600 whose remaining atoms another calculation also reached, a fifth were over 10% lower with the rest in its lowest known form. RPBE's removal energies can be far below the others'. In one test each on Si, TiN and HfO₂, relaxing the slabs in RPBE at its own volume raised them by 1, 5 and 19% (up to 0.65 eV), which closed under a fifth of that difference. A second search, twice as hard and from another seed, ended over 0.05 eV a cell above or below the first in 3 of 78 plain overlayers, and in 33 of 76 rebuilt layers. Those 33 differed by a median 3% of the mean reaction energy (0.04 eV), and four by over 10%. On the same structures and one k-point, VASP differed from our DFT code by a mean 0.7% in both 173 reaction energies (0.01 eV) and 100 removal energies (0.03 eV). Lower structures can still have been missed. A rebuilt layer's shift of levels depends on the structure that its search ended in, which all the methods share. In 76 such layers a second search moved it by a mean 22% (0.24 eV) in r²SCAN+rVV10, and by up to 2 eV, with a change of sign. It moved 78 plain overlayers' shifts by a mean 4%, and seven of those by 0.05 to 0.5 eV.", "lowest_structure_in_r²SCAN+rVV10": "Back bonds broken in the cell: 2 (2 of them to the starting surface's bridging OH, NHₓ or F). Added atoms that lie beneath a neighbour, other than H on N, O or a halogen: 0. Atoms other than H, N, O, S and halogens that lie over 1.2 Å from the starting places that they best match: 1 Hf (up to 1.2 Å). Still whole: 0 of the 1 HCl. New bonds among the surface's own atoms: 3 Hf–O. New bonds to the starting surface's terminal groups aren't counted, though those can take part. Formed, and still on the surface: 1 H₂O (1 bonded to an atom of the surface).", "reaction_energies_eV (negative is downhill)": [{"reaction": "HCl(g) → HCl(surface, split or whole)", "mean_from_the_starting_surface": {"r²SCAN+rVV10": -1.89, "RPBE": -0.54, "rev-vdW-DF2": -1.58, "HSE06": -1.24}, "methods_on_its_sign": "they agree"}], "taking_off_an_atom": {"about": "The energy to take one atom of the surface into the gas, alone or with ligands from within 5 Å. PET-MAD-S ranked up to 12 unlike atoms that have enough within that reach, mostly with only their own and the nearest others, and DFT relaxed what the easiest of those left behind. That had no further search, so each value is an upper bound on its reaction's energy in this cell. A lone atom was taken from a modified site. Bonds and moves are net changes, since a like atom can drop into the hole. Only these products were tried.", "from_this_surface": [{"leaves_as": "H₂O(g)", "its_unpaired_electrons_in_r²SCAN+rVV10": 0, "energy_eV": {"r²SCAN+rVV10": 1.6, "RPBE": 0.84, "rev-vdW-DF2": 1.43, "HSE06": 1.29}, "methods_on_the_sign": "they agree", "bonds_cut": {"Hf–O": 1}, "its_ligands": "It had 2 of its 2 ligands already.", "atoms_tried": 12, "largest_move_of_the_rest_Å": 0.37, "with_the_rest_in_its_lowest_known_form": {"about": "Another calculation reached a lower structure of the remaining atoms, as the surface with OH replaced by Cl (1 in the cell). Getting there from this one may take several hops, which weren't calculated.", "energy_eV": {"r²SCAN+rVV10": 1.2, "RPBE": -0.11, "rev-vdW-DF2": 0.94, "HSE06": 0.52}}}]}, "the_modified_layer": {"about": "All in r²SCAN+rVV10, as means over each group. For the surface's own atoms, two numbers are the values before and after the modification. Bonds are judged by distance. A back bond joins two of the starting surface's atoms, other than H and terminal groups, and counts as broken once it's 25% longer or another atom has gone into it. ICOHP (more negative for a stronger covalent bond, and not a bond energy) and the bond order ICOBI come from our DFT code's own, still provisional projection, and compare only between bonds of the same elements. Bader's charges are left out where their basins are in doubt. Löwdin's depend on the projection, and show only trends.", "added_atoms": [{"atoms": "1 Cl, bonded to 1 Hf", "height_over_those_Å": 1.97, "Bader_charge_e": -0.76, "Löwdin_charge_e": -0.5, "Cl–Hf": {"length_Å": 2.61, "ICOHP_eV": -3.4, "ICOBI": 0.51}}, {"atoms": "1 H, bonded to 1 O", "height_over_those_Å": -0.06, "Bader_charge_e": 0.67, "Löwdin_charge_e": 0.39, "H–O": {"length_Å": 1.05, "ICOHP_eV": -7.79, "ICOBI": 0.58}}], "lowest_and_highest_added_atom_over_the_starting_top_Å": [-1.71, -1.21], "mean_distance_to_the_nearest_like_added_atom_Å": {"Cl": 10.82, "H": 10.82}, "the_surface's_atoms": [{"atoms": "1 Hf, bonded to 1 Cl of the added atoms", "rise_Å": 0.18, "Bader_charge_e": [2.67, 2.71], "change_of_Löwdin_charge_e": -0.03, "back_bonds_an_atom": {"before": 6.0, "kept": 6.0}, "kept_back_bonds": {"to": "O", "length_Å": [2.102, 2.184], "ICOHP_eV": [-4.87, -4.28], "ICOBI": [0.608, 0.533]}}, {"atoms": "1 O, bonded to 1 H of the added atoms", "rise_Å": -0.64, "Bader_charge_e": [-1.26, -1.26], "change_of_Löwdin_charge_e": 0.11}], "broken_back_bonds_in_the_cell": 2}, "levels_eV": {"about": "The edges are the highest filled and lowest empty levels on the mesh, from the vacuum over the top face. The whole slab's are often states of its untreated back. They are a thin slab's, which may be surface states, and aren't the bulk's ionisation energy or electron affinity.", "edges": {"r²SCAN+rVV10": {"before": {"whole_slab": [-5.67, -1.39]}, "after": {"whole_slab": [-6.02, -1.81]}}, "HSE06": {"before": {"whole_slab": [-6.37, -1.06]}, "after": {"whole_slab": [-6.71, -1.42]}}}, "rise_of_the_vacuum_level_over_the_held_atoms'_potential": {"r²SCAN+rVV10": 0.31, "RPBE": 0.29, "rev-vdW-DF2": 0.3, "HSE06": 0.31}}, "other_structures": {"others_that_r²SCAN+rVV10_relaxed_to_within_0.01_to_0.2_eV_a_cell": 2, "some_with_other_sites_or_bonds (which needn't be the next lowest)": [{"r²SCAN+rVV10_energy_above_this_one_eV_a_cell": 0.25, "added_atoms": "1 Cl bonded to 1 Hf; 1 H bonded to 1 O. Broken bonds of the surface's own: 0."}]}, "structure": {"about": "Relaxed in r²SCAN+rVV10, in Cartesian Å, and without its 68 deepest atoms.", "cell": [[11.045, 0.0, 0.0], [-0.301, 10.819, 0.0], [0.0, 0.0, 32.0]], "added": ["H 3.50 6.05 13.79", "Cl 8.46 1.96 13.29"], "others": ["H 4.76 5.29 14.55", "H 2.36 7.84 13.89", "O 4.11 5.20 13.85", "H 3.05 3.13 13.71", "O 2.60 7.07 13.36", "H 6.41 2.76 13.32", "H 2.60 0.04 13.28", "O 5.46 2.95 13.17", "O 2.83 2.56 12.97", "H 7.52 4.53 12.97", "H 5.53 9.92 12.84", "O 6.89 5.23 12.78", "O 3.00 10.60 12.67", "O 5.86 10.80 12.62", "Hf 4.60 1.39 12.03", "Hf 4.98 4.63 11.90", "O 0.84 4.96 11.87", "O 0.90 8.65 11.83", "O 5.44 6.73 11.68", "O 9.53 6.78 11.65", "Hf 1.88 6.83 11.47", "Hf 7.84 0.35 11.32", "O 9.52 10.52 11.31", "O 3.23 5.26 11.26", "Hf 7.51 6.56 11.22", "Hf 1.91 3.29 11.17", "H 4.84 7.21 11.08", "O 1.59 1.20 11.00", "O 7.87 8.61 10.96", "O 6.39 1.89 10.92", "Hf 10.10 8.60 10.78", "O 3.96 2.93 10.76", "Hf 2.20 10.04 10.70", "O 8.36 4.70 10.67", "Hf 10.32 5.12 10.59", "O 4.35 0.14 10.48", "O 3.04 8.06 10.29"]}, "beyond_DFT": {"method": "The RPA is exact exchange and the random-phase approximation's correlation on PBEsol's orbitals, in our DFT code, as single points without spin on the r²SCAN+rVV10 structures, and rSE adds renormalised single excitations. The slabs have one shifted k-point, or 2×2 where that needed a large correction, and 10 Å or more of vacuum, and the response a cutoff of 200 eV, with our DFT code's own corrections for the mesh and that cutoff. A 2×2 mesh moved three such energies by at most 2%, and six with large corrections by 1 to 22% (about 0.02 eV at most). 400 eV moved three on Si(100) by about 1%. These values haven't been checked against measurements.", "k_mesh": "1×1", "reaction": "HCl(g) → HCl(surface, split or whole)", "mean_from_the_starting_surface_eV": {"RPA": -1.58, "RPA+rSE": -1.9}, "doubts": ["rSE may overbind on a metal with an empty d shell: against 13 measured adsorptions on TiO₂ it did so by a mean 29% (0.23 eV), where the plain RPA erred by 8%."]}, "run_times": ["r²SCAN+rVV10 relaxation of the starting surface in our DFT code, with other functionals' single points (105 atoms): 673 s on 16 vCPUs (AMD EPYC).", "r²SCAN+rVV10 relaxations of a gas in our DFT code, with other functionals' single points, 2 runs (2 to 3 atoms): 291 to 800 s each on 8 vCPUs (AMD EPYC).", "relaxations with the treatment undone, on the learned potential PET-MAD-S (1.6): 43 s on 16 vCPUs (AMD EPYC 9755).", "HSE06 single points in our DFT code, from r²SCAN+rVV10's states, 2 runs (105 to 107 atoms): 58 to 87 s each on one H200.", "basin hopping on the learned potentials PET-MAD-XS and PET-MAD-S (1.6), 2 runs (107 atoms): 1,966 to 2,269 s each on 16 vCPUs (AMD EPYC).", "r²SCAN+rVV10 relaxations of a coverage's candidates in our DFT code, with other functionals' single points (107 atoms): 3,526 s on 16 vCPUs (AMD EPYC).", "relaxations with a learned potential, and not DFT (107 atoms): 2 s on one shared H100.", "r²SCAN+rVV10 relaxations of the surfaces that products leave behind, in our DFT code, with other functionals' single points (104 atoms): 2,694 s on 16 vCPUs (Intel Xeon).", "the RPA on PBEsol's orbitals, in our DFT code, 2 runs (105 to 107 atoms): 66 s each on one H200.", "the RPA on PBEsol's orbitals, in our DFT code (2 atoms): 12 s on one H100."]}